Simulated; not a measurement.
{"formula": "Ni2RhPt", "space_group": "P4/mmm", "property": "plasma frequency and Fermi velocity", "method": {"name": "r²SCAN", "program": "The DFT code and BoltzTraP2 26.3.1", "known_error": "In our tests on 28 metals, its plasma frequencies missed the measured ones by 13% in the median and were mostly too high, most of all in the magnets Fe and FeSn, at 1.7 and 2.6 times the measured."}, "notes": ["BoltzTraP2 interpolated the bands from 355 irreducible k-points. The sums over the Fermi surface are at 300 K, without spin–orbit coupling. The plasma frequency is Drude's, unscreened. All electrons are taken to have one mean free path λ, which isn't calculated. Correlations that make electrons heavier are left out.", "These are the figures of the magnetic order that is given, and can change much with that order.", "The remaining notes are on the crystal's structure and ground state.", "The magnetic orders were compared without spin–orbit coupling, which is strong on Rh, and can change which is lowest.", "r²SCAN can give a metal moments that are too large, or that the real one lacks, and can choose the wrong order."], "structure": {"cell": {"a": 2.665, "c": 7.206}, "sites": [["Ni", "2g", 0, 0, 0.2449], ["Rh", "1c", 0.5, 0.5, 0], ["Pt", "1d", 0.5, 0.5, 0.5]], "relaxed_in": "r²SCAN", "starting_structure": "a calculated one from the Alexandria database"}, "values": {"plasma_frequency_eV": 6.73, "rms_fermi_velocity_1e5_m_per_s": 4.5, "resistivity_times_mean_free_path_1e-16_ohm_m2": 5.86, "lowest_plasma_frequency_eV": 5.92, "highest_plasma_frequency_eV": 7.1, "resistivity_times_mean_free_path_along_best_axis_1e-16_ohm_m2": 5.15, "resistivity_times_mean_free_path_along_worst_axis_1e-16_ohm_m2": 8.09, "spin_polarisation_of_current_percent": 20}, "ground_state": {"method": "r²SCAN", "program": "dft", "energy_above_hull_meV_per_atom": 32, "magnetic_order": "ferromagnetic"}, "notes_on_the_results": {"notes": ["The plasma frequency is 7.10 eV in the ab plane and 5.92 along c, with a root mean square of 6.73.", "The resistivity times λ is 5.15 × 10⁻¹⁶ Ω m² in the ab plane and 8.09 along c, with a harmonic mean of 5.86.", "The mean plasma frequency is 5.23 eV for the majority spin and 4.25 eV for the minority spin, which add in squares. In these sums the two spins have 0.20 and 0.90 states per eV and atom, with root-mean-square velocities of 8.17 and 3.14 × 10⁵ m/s. With one relaxation time, the current's spin polarisation is 20%, in favour of the majority spin."]}, "run_times": {"this_property": ["r²SCAN single point with band energies (4 atoms, 4,056 k-points, bands at 140 k-points, spin-polarised): 26 s on 4 vCPUs (Intel Xeon).", "r²SCAN single point with band energies, 2 runs (4 atoms, 4,056 k-points, spin-polarised): 17 s (bands at 320 k-points) and 19 s (bands at 355 k-points) on 16 vCPUs (Intel Xeon).", "BoltzTraP2, band interpolation and Boltzmann transport, 2 runs (4 atoms, 17 bands): 23 s (355 irreducible k-points) and 30 s (140 irreducible k-points) on 4 vCPUs (AMD EPYC).", "Together these used 15 vCPU-minutes."]}}